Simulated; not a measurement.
{"fragment": "COOH", "formula": "CHO2", "covered_by": "PF3*, 4 in the cell, or 3.6 a nm²", "face": "Mo(110)", "about": "Part of a network of reactions for the thermal atomic layer deposition of Mo on itself. The slab was cut from the crystal at rev-vdW-DF2's lattice (a = 3.149 Å), and is 6.7 Å thick, with its lowest 50% of atoms held. In rev-vdW-DF2's tests of this slab with Cl, CO and an adatom, a finer k-mesh than the energies' moved an energy of adsorption by up to 0.03 eV (1.5%), a wider cell (where the site was the same) by 0.02 eV (0.8%), and more held layers by 0.02 eV (0.9%), where the percentages are of those energies' mean size. ", "method": "Plane-wave PAW DFT in our DFT code. rev-vdW-DF2 made the structures and vibrations, from starts that learned potentials proposed, and r²SCAN+rVV10, optB88-vdW and RPBE are single points on those structures. optB88-vdW is close kin to rev-vdW-DF2, so their agreement shows little. RPBE has no dispersion, so it binds large fragments too weakly, to the slab and to each other. A star marks what is adsorbed. Energies are electronic, with no zero-point energy unless they say so. PET-MAD ran with D3 dispersion. The slab is Mo64, with its lowest 32 atoms held, in a cell of 1.12 nm² by 22.5 Å, with a dipole correction. Its k-mesh is 2×2 shifted for structures and 3×3 for energies, which are extrapolated from a Gaussian smearing of 0.2 eV. Each energy had a search for lower electronic states. rev-vdW-DF2's also tested for a magnet, and the other methods have spin only where it found one. In a bond or a structure the slab's atoms are marked (s) and the layer's (l), and z is from the slab's highest atom under the layer alone. Atoms count as bonded within 1.22 times the sum of their covalent radii plus 0.1 Å, and hollows of different stacking aren't told apart. Wavenumbers are with the slab held still, so by the reduced mass the stretch of a bond to one of its atoms is too low, by up to about half where that atom is much the lighter. The layer is held still too, so the stretch of a heavy atom's bond to one of its light atoms can be several times too low. The layer's copies are spectators, and whatever the equation names is added to them. Every structure has that same count, which stay whole on the slab but are arranged anew, and its energy is taken against the layer alone, as its own search arranged it, which needn't be the lowest way. What is added can squeeze the spectators into the rest of a small cell, which can cost more than on a wide face at this coverage. Only a metal atom that is added, bare or in a complex, may bond to spectators, and not if one of its ligands is their like. Any other bond to one counts as another species, and so as another step. Whether such a layer would form, or last at a process's temperature, isn't tested here.", "the_layer_alone_in_rev-vdW-DF2": {"copies_by_their_bonds": {"P to 2 Mo": 4}}, "known_errors": ["Against 9 binding energies of H, O and small molecules on Ru, Rh and Ir, derived from measurements, the mean absolute error was 0.33 eV (29% of the mean size) in rev-vdW-DF2, 0.49 (43%) in r²SCAN+rVV10, 0.33 (29%) in optB88-vdW and 0.29 (25%) in RPBE. In rev-vdW-DF2, all of them were too strong. RPBE's error is mostly that of NH₃ and two alkanes, which it binds too weakly or not at all. In rev-vdW-DF2, 7 differences between them of over 0.2 eV (0.61 on average) were 25% off, and 100% had the right sign. So rev-vdW-DF2 missed our pass mark (0.2 eV and 25%, with differences under 50% off and 85% right in sign). Trends between faces are barely tested. No measured case had a halogen, a precursor or a large ligand, or was on Mo or a compound.", "That check is of clean faces. Among spectators only two values were checked, water's binding among O on Ru and CO's barrier to burning among O on Rh (with 0.44 of a layer, against the measured 0.5), and the mean absolute error was 0.18 eV (20% of the mean size) in rev-vdW-DF2, 0.33 (37%) in r²SCAN+rVV10, 0.18 (21%) in optB88-vdW and 0.27 (30%) in RPBE. These are too few for a pass.", "A lower arrangement may exist. A fragment that is no step's reactant has seldom had such a start.", "Of 161 random states and tops on covered faces, a search twice as long from another seed found one lower by over 0.1 eV for 29 (18%), by 1.12 eV at most, and only a higher one for 25. It found one for 1 of the 2 that had none.", "In 14 random cases with no spin in the narrower cells, VASP's r²SCAN+rVV10 gave the saddles' heights over their two ends within 0.008 eV of this program's on average (1.0% of their mean size), and 0.04 eV at worst."], "search": "The learned potential PET-MAD relaxed 72 starts, and then 32 changes to the lowest. Some were set aside, as it broke up (4 starts). Another learned potential relaxed the lowest again. DFT relaxed 5 of the proposed structures.", "reaction": "2 H2O(g) + CH4(g) → COOH* + 3.5 H2(g)", "its_energy_eV": {"covered": {"rev-vdW-DF2": 0.38, "r²SCAN+rVV10": 0.55, "optB88-vdW": 0.28, "RPBE": 1.32, "range": "1.04 eV, 164% of their mean size (0.27 eV without RPBE)", "signs": "agree"}, "clean": {"rev-vdW-DF2": 0.56, "r²SCAN+rVV10": 0.6, "optB88-vdW": 0.51, "RPBE": 1.54}}, "rise_from_the_clean_face_eV": {"rev-vdW-DF2": -0.18, "r²SCAN+rVV10": -0.05, "optB88-vdW": -0.23, "RPBE": -0.22, "range": "0.18 eV, 106% of their mean size (0.18 eV without RPBE)", "signs": "agree"}, "in_rev-vdW-DF2": {"bonded": "O to 2 Mo; C to 2 Mo", "bonded_on_the_clean_face": "O to 3 Mo; C to 3 Mo", "bonds_to_the_slab_Å": {"O1–Mo(s)": [2.17, 2.19], "C2–Mo(s)": [2.12, 2.68]}, "own_bonds_Å": {"O1–C2": 1.34, "C2–O3": 1.32, "O3–H4": 0.98}, "bader_charge_e": -0.72, "bader_charges_e": {"O1": -1.11, "C2": 0.86, "O3": -1.08, "H4": 0.61}, "work_function_eV": {"the_layer_alone": 5.43, "with_it": 5.6}, "wavenumbers_cm-1": "75 168 237 254 355 452 672 689 1019 1229 1292 3501", "to_the_nearest_spectators_Å": ["H4–F(l) 1.96", "O1–F(l) 2.96", "O3–F(l) 3.20"], "structure_Å": "O1 0.00 0.00 1.68; C2 -0.11 -1.34 1.78; O3 -0.04 -1.73 3.04; H4 -0.14 -2.70 3.10; Mo(s) 1.39 0.11 -0.01; Mo(s) -1.38 0.24 0.02; Mo(s) -0.47 -2.40 -0.02; F(l) -0.29 -4.64 3.35; F(l) 0.77 2.76 2.41; F(l) 3.09 -2.42 2.96"}, "run_times": ["a search for a fragment's layers with the learned potential PET-MAD (100 atoms): 1,724 s on 16 vCPUs (AMD EPYC).", "anneals by molecular dynamics, and relaxations with a learned potential, and not DFT (80 atoms): 136 s on one shared H100.", "relaxations with a learned potential, and not DFT, 2 runs (80 to 84 atoms): 2 s each on one shared H100.", "rev-vdW-DF2 relaxation of a slab in our DFT code, 9 runs (80 to 84 atoms): 125 to 379 s each on 16 vCPUs (AMD EPYC, Intel Xeon).", "rev-vdW-DF2 single point on a slab in our DFT code, with a search for lower electronic states, 4 runs (80 to 84 atoms): 33 to 336 s each on 16 vCPUs (AMD EPYC).", "a search for a fragment's poses with the learned potential PET-MAD (68 atoms): 92 s on 16 vCPUs (AMD EPYC).", "a search for a fragment's poses among spectators with the learned potential PET-MAD (84 atoms): 429 s on 16 vCPUs (AMD EPYC).", "r²SCAN+rVV10 single point on a slab in our DFT code, with a search for lower electronic states, 2 runs (80 to 84 atoms): 118 to 218 s each on 16 vCPUs (AMD EPYC, Intel Xeon).", "optB88-vdW single point on a slab in our DFT code, with a search for lower electronic states, 2 runs (80 to 84 atoms): 39 to 125 s each on 16 vCPUs (AMD EPYC, Intel Xeon).", "RPBE single point on a slab in our DFT code, with a search for lower electronic states, 2 runs (80 to 84 atoms): 34 to 60 s each on 16 vCPUs (AMD EPYC, Intel Xeon).", "rev-vdW-DF2 force constants of an adsorbate by finite differences in our DFT code (84 atoms): 1,257 s on 16 vCPUs (Intel Xeon)."]}